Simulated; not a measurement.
{"formula": "Ni2CuAl", "space_group": "Fm-3m", "property": "magnetic ground state among collinear orders", "method": {"name": "r²SCAN", "program": "dft", "known_error": "On metals of V to Ni other than oxides and halides in our tests, it told rightly whether a magnet has a net moment or is an antiferromagnet in 82 of 96, made strong magnets' net moments 14% too large on average, and gave moments to 13 of 22 that have no magnetic order. Its competing phases and elements may have used any of our builds. Put on one zero, their energies agreed within 0.13 meV per atom in nine of ten, but about one magnetic run in fifty ended in another state."}, "notes": ["The moments are spins alone, and a site's is that within a sphere whose radius is about 0.4 of its atom's shortest bond.", "Moments that are too large can reverse the polarisation's sign, as they do in iron.", "In our tests r²SCAN made most magnetic metals' net moments too large, a few by over half. A weak moment can be several times too large, and even a large one may not be real."], "caution": "Some of these results are doubtful; see the notes after them.", "structure": {"cell": {"a": 5.647}, "sites": [["Ni", "8c", 0.25, 0.25, 0.25], ["Cu", "4a", 0, 0, 0], ["Al", "4b", 0.5, 0.5, 0.5]], "relaxed_in": "r²SCAN", "starting_structure": "a calculated one from the Alexandria database"}, "values": {"magnetic_order": "ferromagnetic", "kind_of_order_is_decided_in_this_method": false, "net_moment_μB_per_formula_unit": 0.31, "magnetisation_T": 0.08, "site_moments_μB": {"Ni": 0.17}, "spin_polarisation_at_fermi_level_percent": -12, "list_of_orders": [{"order": "parallel spins", "energy_meV_per_magnetic_atom": 0}, {"order": "no moments", "energy_meV_per_magnetic_atom": 0.7}]}, "ground_state": {"method": "r²SCAN", "program": "dft", "energy_above_hull_meV_per_atom": 24}, "notes_on_the_results": {"notes": ["By their coarse meshes of k-points, the list's energies can be several meV off.", "The polarisation is averaged over about 0.1 eV, and is negative since it favours the minority spin.", "The crystal lies 24 meV per atom above another structure of this formula, one built by analogy with a form of Pt₂CuAl, in space group P4/mmm.", "The magnetic order is undecided, since the lowest states are too close to rank with confidence. One of them has no moments, and the values are for another. DFT often gives a metal weak moments that the real one lacks, so this one's may not be real.", "This is the lowest state found from seven collinear starts. The list's distances and energies, per Ni, are from rougher runs with fewer k-points, on the structure relaxed from parallel spins. With the two compared states relaxed and with the full k-points, the best other state lies 1.0 meV per Ni higher."]}}